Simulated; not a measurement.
{"formula": "Pd8Ga2P", "space_group": "P4/mmm", "property": "orbital make-up of the electronic states", "method": {"name": "r²SCAN, with Löwdin's projections of the states", "program": "our DFT code", "known_error": "In our tests on 61 crystals, our DFT code and VASP agreed within 0.05 eV on a centre and 1 point on a share nine times in ten, but another choice of orbitals often changes a share by 10 to 60% of itself, and typically moves a centre by 0.1 eV, or by 0.3 for an early metal's d and 0.7 for a metal's p."}, "notes": ["Our DFT code projects the states on free atoms' orbitals, made orthogonal by Löwdin's method, and our own script averages over energy, so counts and shares are approximate.", "A shell's centre is the mean energy of the middle 80% of its filled states, over all its element's atoms, and its marks are the means around their 10% and 90% points. Its count includes its share of the bonds, so a formally empty shell has one too.", "Energies are from the Fermi level, and states are counted down to −12 eV, or −17 for Ga 4s, Ga 4p and P 3p. A shell may have gaps between its marks, so its centre is a mean and needn't be a level. Weight in a distant band can pull a mark far out, and the centre too.", "Densities of states are of both spins, and are converged to about 5%, except beside narrow peaks and in dips. Those at the Fermi level are averaged over about 0.1 eV, so beside a steep edge they take in its tail.", "The rest of the states lies in shells that aren't named, such as most elements' outer s, or in no orbital, as between the atoms. Most metals' empty p shells aren't projected on, so their neighbours' counts and shares take in part of that weight."], "values": {"filled_shells": {"Pd 4d": {"electrons_per_atom": 9.3, "centre_eV": -2.9, "lower_mark_eV": -5.0, "upper_mark_eV": -1.0}, "Ga 4s": {"electrons_per_atom": 1.2, "centre_eV": -6.51, "lower_mark_eV": -8.3, "upper_mark_eV": -0.7}, "Ga 4p": {"electrons_per_atom": 2.0, "centre_eV": -3.79, "lower_mark_eV": -5.8, "upper_mark_eV": -1.2}, "P 3p": {"electrons_per_atom": 3.5, "centre_eV": -5.22, "lower_mark_eV": -6.8, "upper_mark_eV": -0.9}}, "states_at_the_fermi_level_per_eV_per_atom": 0.29, "mean_states_per_eV_per_atom_in_ranges_from_the_fermi_level": {"−1.5 to 0 eV": 0.98, "−0.3 to 0 eV": 0.46, "0 to 0.3 eV": 0.24, "0 to 1.5 eV": 0.27}, "shares_at_the_fermi_level_percent": {"Pd 4d": 51, "Ga 4s": 11, "Ga 4p": 10, "P 3p": 8, "the rest": 21}, "states_at_the_fermi_level_per_eV_per_atom_of_its_element": {"Pd 4d": 0.2, "Ga 4s": 0.17, "Ga 4p": 0.15, "P 3p": 0.27}}, "structure": {"cell": {"a": 3.89, "c": 10.703}, "sites": [["Pd", "2e", 0, 0.5, 0.5], ["Pd", "2g", 0, 0, 0.3175], ["Pd", "4i", 0, 0.5, 0.1324], ["Ga", "2h", 0.5, 0.5, 0.3191], ["P", "1a", 0, 0, 0]], "relaxed_in": "r²SCAN", "starting_structure": "a calculated one, made by putting other elements into a structure from the Materials Project or the Crystallography Open Database and relaxing it with the learned potential PET-OMat"}, "ground_state": {"method": "r²SCAN", "program": "our DFT code", "energy_above_hull_meV_per_atom": 20, "magnetic_order": "none"}, "notes_on_the_results": {"notes": ["Within 1.5 eV of the Fermi level the density of states, per eV and atom and averaged over about 0.1 eV, is highest (1.72) at the lower end of that range. Within 1.5 eV of the Fermi level it is lowest (0.12) at +0.45 eV."]}, "run_times": {"this_property": ["Our DFT code, r²SCAN single point with density of states (11 atoms, 324 k-points, 1,734-point k-mesh for the density of states): 19 s on 16 vCPUs (AMD EPYC)."]}}